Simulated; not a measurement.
{"formula": "Ba3TiS5", "space_group": "I4/mcm", "property": "surface energy and band edges", "of": {"face": "(1 1 0)", "terminations": ["Ba2S2, with Ba at 1.06 Å beneath it as cut", "Ba, with 2 S at 0.14 Å beneath it as cut"]}, "method": {"name": "r²SCAN+rVV10 on a slab, with HSE06 for the band edges that are marked so", "program": "dft", "known_error": "In our tests on ten faces, ionisation energies were on average 0.4 eV off in HSE06 and 0.8 in r²SCAN, and up to 1.1 and 1.7 too low (MgO), and seven faces' affinities 0.3 and 0.4 eV off on average, and up to 0.9 and 1.2; the surface energy is untested."}, "notes": ["The band edges are the crystal's own, and leave out the face's states in the gap, which either side may hold.", "The cut breaks 19.4 Ba–S (3.09 to 3.49 Å) bonds per nm², for the two new faces together.", "The slab's two sides differ, so its energy and stress are their means, and any pair of numbers is in the order of the terminations.", "The slab is bare and stoichiometric. A learned potential (PET-OMat) chose its cut and starting positions, from which r²SCAN+rVV10 relaxed it, with its middle held. A reconstruction may have been missed.", "The remaining notes are on the crystal's structure and ground state.", "The gap in r²SCAN+rVV10 is typically 20 to 30% too narrow, by our tests."], "values": {"mean_surface_energy_J_per_m2": 0.75, "ionisation_energy_eV": [4.73, 4.46], "electron_affinity_eV": [3.07, 2.8], "ionisation_energy_hse06_eV": [5.03, 4.75], "electron_affinity_hse06_eV": [2.83, 2.55], "filled_surface_states_above_valence_top_eV": 0.31, "mean_tensile_surface_stress_averaged_over_directions_N_per_m": 0.5, "outer_atoms_move_out_from_slab_middle_A": [{"Ba": -0.4, "S": -0.08}, {"Ba": -0.15}]}, "structure": {"cell": {"a": 8.421, "c": 13.869}, "sites": [["Ba", "4a", 0, 0, 0.25], ["Ba", "8h", 0.1612, 0.6612, 0], ["Ti", "4b", 0, 0.5, 0.25], ["S", "4c", 0, 0, 0], ["S", "16l", 0.1492, 0.6492, 0.3478]], "relaxed_in": "r²SCAN+rVV10", "starting_structure": "a measured one from the Crystallography Open Database", "slab": {"atoms": 54, "thickness_A": 17.9, "surface_cell": {"a": 9.14, "b": 9.14, "gamma": 98.7}}}, "ground_state": {"method": "r²SCAN+rVV10", "program": "dft", "energy_above_hull_meV_per_atom": 0, "magnetic_order": "none"}, "notes_on_the_results": {"notes": ["Another cut of this face gives 0.78 J/m²."]}, "run_times": {"this_property": ["The learned potential PET-OMat, first guess at the structure, which DFT may not use (18 atoms): 10 s on 4 vCPUs (AMD EPYC).", "The learned potential PET-OMat, screening and relaxations of candidate slabs, 3 runs (at most 128 atoms): from 1.9 min (1 face) to 5.9 min (12 faces) on 16 vCPUs (AMD EPYC), summing to 11 min.", "r²SCAN+rVV10 relaxation in a fixed cell, 8 runs (4 k-points, cell with vacuum): from 19 s (36 atoms, 5 steps) to 2.0 min (108 atoms, 6 steps) on 16 vCPUs (AMD EPYC), summing to 6.5 min.", "r²SCAN+rVV10 single point, 13 runs: from 14 s (36 atoms, 24 k-points) to 70 s (108 atoms, 6 k-points, cell with vacuum) on 16 vCPUs, summing to 7.8 min.", "r²SCAN+rVV10 single point, 3 runs: from 15 s (18 atoms, 36 k-points) to 26 s (36 atoms, 4 k-points, cell with vacuum) on 4 vCPUs (AMD EPYC), summing to 61 s.", "r²SCAN+rVV10 single point with band energies, 4 runs (cell with vacuum): from 57 s (54 atoms, 9 k-points, bands at 10 k-points) to 3.2 min (108 atoms, 6 k-points, bands at 14 k-points) on 16 vCPUs (AMD EPYC), summing to 7.5 min.", "r²SCAN+rVV10 single point with band energies, 2 runs (18 atoms, bands at 1 k-point): 12 s (16 k-points) and 13 s (3×3×3 k-mesh) on 4 vCPUs (AMD EPYC).", "HSE06 single point with band energies (18 atoms, 3×3×3 k-mesh, bands at 3 k-points): 39 s on 16 vCPUs (AMD EPYC).", "HSE06 single point, 3 runs (cell with vacuum): from 7.8 min to 12 min (both of those: 36 atoms, 4 k-points) on 16 vCPUs (AMD EPYC), summing to 31 min.", "HSE06 single point (72 atoms, 2 k-points, cell with vacuum): 44 min on 32 vCPUs (AMD EPYC).", "Together these used 41 vCPU-hours.", "These runs were for 4 cuts of its faces together."]}}